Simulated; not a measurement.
{"formula": "ZrS3", "space_group": "P2_1/m", "property": "relaxed structure and ground state", "method": {"name": "PBE+D3", "program": "dft", "in_general": "The crystal is relaxed with density functional theory in a plane-wave PAW code, using PBE+D3, with spin. That is PBE, a GGA functional, with the D3(BJ) correction for dispersion forces. DFT starts from a learned potential's guess (PET-MAD or PET-OMat) where that lies near the starting structure, and from the starting structure too where the guess goes far. A few collinear magnetic orders are tried wherever a moment survives, and the relaxation keeps the starting symmetry unless such an order lowers it. All this is at 0 K, for perfectly ordered crystals, without zero-point energy, spin–orbit coupling or a Hubbard U."}, "structure": {"cell": {"a": 5.085, "b": 3.609, "c": 8.899, "beta": 97.04}, "sites": [["Zr", "2e", 0.2166, 0.25, 0.3436], ["S", "2e", 0.0297, 0.25, 0.8306], ["S", "2e", 0.6211, 0.25, 0.8358], ["S", "2e", 0.7377, 0.25, 0.4441]], "relaxed_in": "PBE+D3", "starting_structure": "a calculated one from the Materials Project", "before_relaxation": {"space_group": "P2_1/m", "cell": {"a": 5.178, "b": 3.652, "c": 9.198, "beta": 97.42}, "sites": [["Zr", "2e", 0.2152, 0.25, 0.3482], ["S", "2e", 0.0234, 0.25, 0.8238], ["S", "2e", 0.6257, 0.25, 0.8241], ["S", "2e", 0.7379, 0.25, 0.4472]]}}, "values": {"volume_Å3_per_atom": 20.26, "density_g_per_cm3": 3.84, "formation_energy_eV_per_atom": -1.304, "band_gap_eV": 1.03, "least_direct_gap_eV": 1.17, "magnetic_order": "none"}, "notes_on_the_results": {"notes": ["Relaxed ZrS₃: space group P2_1/m, 8 atoms in the primitive cell, 20.26 Å³ per atom, 3.84 g/cm³", "Neighbours: Zr has 8 S at 2.60 to 2.70 Å. S1 has 1 S at 2.08 Å and 2 Zr at 2.60 Å. S2 has 1 S at 2.08 Å and 2 Zr at 2.61 Å. S3 has 4 Zr (2 at 2.60, 1 at 2.69 and 1 at 2.70 Å). The shortest Zr–Zr distance is 3.61 Å.", "The strongest bonds, judged by their lengths, form layers, and the shortest contact between those is S–S at 3.56 Å.", "Formation energy: −1.304 eV per atom, from hcp Zr (space group P6_3/mmc) and orthorhombic S₈ (space group Fddd).", "Magnetism: no moments survive from a start with parallel spins.", "Band gap (PBE+D3): 1.03 eV, indirect, from a point near k = (0.19, 0, −0.08) to the zone-boundary point k = (0, 0, 0.5). The least direct gap is 1.17 eV, at a point near k = (0.1, 0, 0.08). Here k is in the reciprocal axes of the conventional cell."]}, "run_times": {"this_calculation": ["PBE+D3 single point (8 atoms, 60 k-points, spin-polarised): 6 s on 4 vCPUs (AMD EPYC).", "PBE+D3 relaxation (8 atoms, 60 k-points, 8 steps): 11 s on 4 vCPUs (Intel Xeon).", "PBE+D3 relaxation (8 atoms, 252 k-points, 4 steps): 6 s on 16 vCPUs (AMD EPYC).", "PBE+D3 single point with band energies, 3 runs (8 atoms, 60 k-points): from 3 s (bands at 11 k-points) to 8 s (bands at 126 k-points) on 4 vCPUs (AMD EPYC), summing to 15 s.", "s-dftd3, D3 dispersion energies at several volumes (8 atoms): 1 s on 4 vCPUs (AMD EPYC).", "Together these used 3.8 vCPU-minutes."]}}